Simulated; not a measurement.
{"formula": "Ba2Pd3CuSn4", "space_group": "P-4m2", "property": "electric field gradients and quadrupole couplings", "method": {"name": "r²SCAN", "program": "our DFT code", "known_error": "In our tests on 74 crystals, 83 quadrupole couplings of various elements lay typically 10% from the measured ones, and within 25% four times in five, though small ones can be far off."}, "notes": ["The gradients are for atoms at rest. Vzz is the tensor's principal value of largest size. A coupling is the size of eQVzz/h, for the isotope's tabulated quadrupole moment Q (Stone, IAEA, INDC(NDS)-0833, 2021). A site's number counts its element's sites in the structure's order.", "Spin–orbit coupling is left out, which can move the gradients at and beside Sn. In our tests it moved some heavy elements' by next to nothing, and Bi's in Bi₂Se₃ by over half."], "caution": "Some of these results are doubtful; see the notes after them.", "structure": {"cell": {"a": 4.735, "c": 10.842}, "sites": [["Ba", "2g", 0, 0.5, 0.2451], ["Pd", "1a", 0, 0, 0], ["Pd", "2g", 0, 0.5, 0.6287], ["Cu", "1b", 0.5, 0.5, 0], ["Sn", "1c", 0.5, 0.5, 0.5], ["Sn", "1d", 0, 0, 0.5], ["Sn", "2g", 0, 0.5, 0.8838]], "relaxed_in": "r²SCAN", "starting_structure": "a calculated one from the Alexandria database"}, "values": {"sites": {"Ba": {"Vzz_1e21_V_per_m2": 2.56, "asymmetry": 0.02, "isotope": "137Ba", "quadrupole_coupling_size_MHz": 14.6, "highest_NQR_line_MHz": 7.32}, "Pd1": {"Vzz_1e21_V_per_m2": 5.79, "asymmetry": 0.0, "isotope": "105Pd", "quadrupole_coupling_size_MHz": 92.4, "highest_NQR_line_MHz": 27.7}, "Pd2": {"Vzz_1e21_V_per_m2": -1.3, "asymmetry": 0.19, "isotope": "105Pd", "quadrupole_coupling_size_MHz": 20.8, "highest_NQR_line_MHz": 6.18}, "Cu": {"Vzz_1e21_V_per_m2": 0.83, "asymmetry": 0.0, "Vzz_axis": "along c", "isotope": "63Cu", "quadrupole_coupling_size_MHz": 4.44, "highest_NQR_line_MHz": 2.22}, "Sn1": {"Vzz_1e21_V_per_m2": -13.5, "asymmetry": 0.0}, "Sn2": {"Vzz_1e21_V_per_m2": -14.0, "asymmetry": 0.0}, "Sn3": {"Vzz_1e21_V_per_m2": -2.36, "asymmetry": 0.25}}}, "ground_state": {"method": "r²SCAN", "program": "our DFT code", "energy_above_hull_meV_per_atom": 28, "magnetic_order": "none"}, "notes_on_the_results": {"notes": ["By Löwdin's projections, Cu's d orbitals hold 9.74 electrons, and dxy + dx²−y² − (dxz + dyz)/2 − dz² is −0.02, with z along the axis of Vzz. These counts move charge from anions to cations, so they compare only between sites with like neighbours, and to about 0.03 electron. A positive imbalance makes Vzz more positive, but uneven p orbitals, which aren't counted, often outweigh it.", "The gradient at Pd1 and Pd2 is what is left of large parts that cancel. In our repeats of gradients over 0.3 × 10²¹ V/m² that passed our other checks, our DFT code's and VASP's sizes differed by over a quarter at 3 of 36 sites of Pd and 12 of 55 of Pt.", "At Ba, Pd1, Pd2, Sn1, Sn2 and Sn3, a coarser mesh of k-points may change the gradient by up to a quarter, or by 0.04 × 10²¹ V/m² where it is small."]}, "run_times": {"this_property": ["Our DFT code, r²SCAN single point with electric field gradients, 2 runs (10 atoms): 22 s (768 k-points) and 37 s (1,620 k-points) on 16 vCPUs (AMD EPYC).", "Our DFT code, r²SCAN single point (10 atoms, 384 k-points): 55 s on 4 vCPUs (AMD EPYC).", "Together these used 19 vCPU-minutes."]}}